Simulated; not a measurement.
{"formula": "Ba3La2Ti2Nb2O15", "space_group": "P-3m1", "property": "phonon spectrum", "method": {"name": "harmonic phonons by finite displacements in r²SCAN", "program": "Our DFT code for the forces and phonopy 4.13 for the interpolation, with our own scripts for the force constants and sums", "known_error": "In our tests of r²SCAN, 11 of 136 crystals with a measured structure had an imaginary mode, and in 7 crystals whose lowest mode was at 20i to 73i cm⁻¹, VASP's lay within 9 cm⁻¹ of it."}, "notes": ["The force constants are from frozen waves at 4 distinct wavevectors, on a superlattice that is at least 11 Å across.", "The LO–TO splitting is from Born charges and ε∞ found by perturbation theory in our DFT code with r²SCAN.", "The optical frequencies at Γ are without the shift of the longitudinal modes.", "The zone's boundary is listed only where a wave doubles the cell.", "The dispersion's lines are in the reciprocal axes of the conventional cell, and run from Γ up to the wave that doubles the primitive cell. A point with * is interpolated, which is least sure for the lowest branches, and can make a real mode imaginary. At ζ = 0 the longitudinal modes have their shift for that direction.", "A negative frequency is an imaginary one.", "The remaining notes are on the crystal's structure and ground state.", "The gap in r²SCAN is typically 20 to 30% too narrow, by our tests."], "caution": "Some of these results are doubtful; see the notes after them.", "structure": {"cell": {"a": 5.666, "c": 11.586}, "sites": [["Ba", "1a", 0, 0, 0], ["Ba", "2d", "1/3", "2/3", 0.4231], ["La", "2d", "1/3", "2/3", 0.7877], ["Ti", "2d", "1/3", "2/3", 0.0976], ["Nb", "2c", 0, 0, 0.3078], ["O", "3e", 0.5, 0, 0], ["O", "6i", 0.169, 0.831, 0.1927], ["O", "6i", 0.1706, 0.8294, 0.6197]], "relaxed_in": "r²SCAN", "starting_structure": "a calculated one from the Materials Project"}, "values": {"has_imaginary_modes": true, "most_imaginary_frequency_cm-1": -126, "most_imaginary_at": "A", "highest_frequency_cm-1": 830, "optical_frequencies_at_gamma_cm-1": [-123, -101, -101, -90, -90, -85, -23, -23, 86, 89, 89, 95, 105, 107, 108, 108, 125, 125, 129, 129, 152, 164, 164, 170, 170, 173, 175, 175, 205, 208, 213, 213, 247, 259, 259, 270, 270, 278, 293, 293, 302, 354, 364, 364, 368, 368, 405, 405, 422, 422, 422, 442, 456, 458, 474, 474, 520, 520, 524, 524, 551, 647, 647, 653, 653, 733, 765, 825, 828], "highest_longitudinal_frequency_at_gamma_cm-1": 830, "frequencies_at_zone_boundary_cm-1": {"A": [-126, -104, -104, -91, -91, -80, -31, -31, 41, 41, 68, 77, 77, 80, 101, 105, 111, 111, 116, 131, 131, 131, 131, 150, 163, 163, 166, 166, 178, 178, 182, 201, 212, 216, 216, 247, 247, 252, 269, 269, 278, 306, 306, 354, 356, 356, 370, 370, 407, 407, 414, 422, 422, 437, 441, 456, 459, 474, 474, 521, 521, 524, 524, 647, 647, 653, 653, 698, 738, 765, 825, 830], "M": [-83, -36, 35, 56, 57, 66, 71, 76, 79, 81, 84, 92, 95, 102, 105, 112, 120, 124, 125, 144, 146, 151, 159, 170, 172, 176, 179, 184, 191, 222, 230, 231, 238, 244, 250, 257, 278, 290, 295, 301, 306, 324, 327, 330, 334, 338, 342, 355, 362, 387, 393, 427, 429, 435, 450, 457, 475, 477, 477, 508, 512, 516, 535, 542, 648, 655, 723, 733, 751, 773, 808, 809], "L": [-81, -27, 34, 46, 55, 58, 72, 74, 81, 82, 86, 89, 99, 102, 113, 114, 122, 122, 137, 140, 143, 145, 153, 164, 172, 179, 180, 186, 191, 221, 233, 237, 238, 244, 249, 253, 286, 287, 290, 303, 310, 317, 320, 322, 338, 339, 350, 355, 363, 382, 394, 428, 431, 435, 456, 458, 471, 472, 477, 509, 512, 515, 533, 544, 648, 655, 721, 740, 751, 768, 808, 810]}, "dispersion_cm-1": {"(ζ, 0, 0)": {"ζ = 0": [-123, -101, -99, -90, -85, -23, -23, 0, 0, 0, 83, 86, 89, 93, 95, 105, 107, 108, 108, 125, 129, 129, 152, 161, 164, 164, 170, 172, 173, 175, 205, 208, 213, 213, 247, 258, 259, 270, 270, 279, 293, 293, 302, 354, 363, 364, 368, 368, 405, 405, 415, 422, 422, 442, 444, 456, 458, 474, 474, 520, 520, 524, 551, 574, 647, 647, 653, 733, 760, 765, 825, 828], "ζ = 1/4*": [-99, -75, -59, -17, 17, 51, 58, 60, 76, 77, 82, 85, 86, 93, 101, 109, 112, 113, 124, 124, 135, 146, 154, 166, 167, 172, 175, 184, 189, 202, 213, 217, 230, 235, 242, 249, 255, 270, 274, 296, 298, 302, 316, 337, 341, 347, 360, 368, 387, 394, 411, 427, 427, 436, 448, 460, 467, 476, 488, 497, 516, 520, 546, 556, 648, 654, 693, 734, 754, 767, 818, 821], "ζ = 1/2": [-83, -36, 35, 56, 57, 66, 71, 76, 79, 81, 84, 92, 95, 102, 105, 112, 120, 124, 125, 144, 146, 151, 159, 170, 172, 176, 179, 184, 191, 222, 230, 231, 238, 244, 250, 257, 278, 290, 295, 301, 306, 324, 327, 330, 334, 338, 342, 355, 362, 387, 393, 427, 429, 435, 450, 457, 475, 477, 477, 508, 512, 516, 535, 542, 648, 655, 723, 733, 751, 773, 808, 809]}, "(ζ, ζ, 0)": {"ζ = 0": [-123, -101, -99, -90, -85, -23, -23, 0, 0, 0, 83, 86, 89, 93, 95, 105, 107, 108, 108, 125, 129, 129, 152, 161, 164, 164, 170, 172, 173, 175, 205, 208, 213, 213, 247, 258, 259, 270, 270, 279, 293, 293, 302, 354, 363, 364, 368, 368, 405, 405, 415, 422, 422, 442, 444, 456, 458, 474, 474, 520, 520, 524, 551, 574, 647, 647, 653, 733, 760, 765, 825, 828], "ζ = 1/3*": [-42, 38, 44, 44, 50, 69, 69, 78, 78, 91, 93, 93, 105, 105, 115, 119, 119, 124, 138, 138, 153, 158, 166, 166, 169, 193, 198, 198, 221, 221, 229, 229, 238, 245, 245, 273, 273, 284, 287, 303, 303, 314, 314, 326, 330, 359, 359, 364, 367, 374, 374, 396, 429, 429, 457, 457, 474, 479, 479, 505, 515, 515, 535, 545, 651, 651, 738, 738, 757, 757, 801, 805], "ζ = 1/2": [-83, -36, 35, 56, 57, 66, 71, 76, 79, 81, 84, 92, 95, 102, 105, 112, 120, 124, 125, 144, 146, 151, 159, 170, 172, 176, 179, 184, 191, 222, 230, 231, 238, 244, 250, 257, 278, 290, 295, 301, 306, 324, 327, 330, 334, 338, 342, 355, 362, 387, 393, 427, 429, 435, 450, 457, 475, 477, 477, 508, 512, 516, 535, 542, 648, 655, 723, 733, 751, 773, 808, 809]}, "(0, 0, ζ)": {"ζ = 0": [-123, -101, -101, -90, -90, -85, -23, -23, 0, 0, 0, 89, 89, 95, 101, 105, 108, 108, 125, 125, 128, 129, 129, 159, 164, 164, 170, 170, 173, 175, 175, 205, 208, 213, 213, 250, 259, 259, 270, 270, 279, 293, 293, 354, 364, 364, 368, 368, 405, 405, 414, 422, 422, 436, 442, 457, 458, 474, 474, 520, 520, 524, 524, 647, 647, 653, 653, 700, 733, 768, 825, 830], "ζ = 1/4*": [-124, -102, -102, -90, -90, -83, -30, -30, 30, 30, 40, 83, 83, 91, 101, 105, 110, 110, 123, 128, 128, 130, 130, 153, 163, 163, 168, 168, 176, 176, 179, 202, 211, 215, 215, 251, 252, 252, 269, 269, 279, 300, 300, 354, 359, 359, 369, 369, 406, 406, 414, 422, 422, 436, 442, 456, 459, 474, 474, 521, 521, 524, 524, 647, 647, 653, 653, 699, 735, 767, 825, 830], "ζ = 1/2": [-126, -104, -104, -91, -91, -80, -31, -31, 41, 41, 68, 77, 77, 80, 101, 105, 111, 111, 116, 131, 131, 131, 131, 150, 163, 163, 166, 166, 178, 178, 182, 201, 212, 216, 216, 247, 247, 252, 269, 269, 278, 306, 306, 354, 356, 356, 370, 370, 407, 407, 414, 422, 422, 437, 441, 456, 459, 474, 474, 521, 521, 524, 524, 647, 647, 653, 653, 698, 738, 765, 825, 830]}}, "density_of_states": {"bin_width_cm-1": 50, "percent_of_modes": [3, 11, 11, 10, 9, 7, 8, 6, 5, 7, 6, 1, 1, 2, 3, 2, 3], "percent_imaginary": 4.1}, "mean_frequency_cm-1": null, "zero_point_energy_meV_per_atom": null, "vibrational_entropy_J_per_K_mol_atoms": null, "isochoric_heat_capacity_J_per_K_mol_atoms": null}, "ground_state": {"method": "r²SCAN", "program": "our DFT code", "energy_above_hull_meV_per_atom": 28, "magnetic_order": "none"}, "notes_on_the_results": {"notes": ["There are imaginary modes at 4 of the 4 wavevectors that were calculated. The lowest calculated mode is 126i cm⁻¹ at A. It has 100% of its kinetic energy on O, and moves the atoms mostly perpendicular to c. O moves furthest. So the crystal would distort at 0 K, unless zero-point motion prevents it. Heat can make such a structure stable, which harmonic phonons can't show.", "The sums over the modes don't count as values, since they need every mode to be real. With every imaginary mode, which is 4.1% of all, taken as a real one of the same size, the sums over the zone give a mean frequency of 304 cm⁻¹, a zero-point energy of 56.6 meV per atom, and at 298 K an entropy of 25.4 and a heat capacity of 20.2 J/(K·mol of atoms). The lowest gap in the spectrum runs from 773 to 800 cm⁻¹."]}, "run_times": {"this_property": ["Our DFT code, r²SCAN single point (24 atoms, 72 k-points): 21 s on 4 vCPUs (AMD EPYC).", "Our DFT code, r²SCAN single point, 77 runs: from 14 s (24 atoms, 72 k-points) to 56 s (48 atoms, 36 k-points) on 16 vCPUs, summing to 40 min.", "Our DFT code, r²SCAN DFPT permittivity and Born charges with their ground state (24 atoms, 75 k-points, further k-points of its own for the field's response): 28 s on 16 vCPUs (AMD EPYC).", "phonopy, phonon spectrum and thermal properties from given force constants (24 atoms): 9 s on 4 vCPUs (AMD EPYC).", "phonopy, phonon density of states from given force constants (24 atoms): 4 s on 4 vCPUs (AMD EPYC).", "phonopy, phonon dispersion from given force constants (24 atoms): 2 s on 4 vCPUs (AMD EPYC).", "Together these used 11 vCPU-hours."]}}